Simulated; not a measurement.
{"material": "AlN with Ge on 6.25% of the cation sites and compensating vacancies on 2.08% of the cation sites, stress-free", "series": ["AlN with 3 X on cation sites and 1 cation vacancy, in a cell of 48 formula units, stress-free: the element X changes", "Wurtzites with 3 Ge on cation sites and 1 cation vacancy, in a cell of 48 formula units, stress-free: the host changes", "AlN with 3n Ge on cation sites and n cation vacancies, in a cell of 48 formula units, stress-free: the number n changes"], "method": "Plane-wave PAW DFT in our DFT code, with static nuclei, in a neutral periodic cell of 48 formula units, Al44Ge3N48. Structures were searched with the learned potential PET-MAD, which also proposed the steps, and relaxed on r²SCAN+rVV10's forces at the k-point (¼, ¼, ¼). Values in r²SCAN, PBEsol and LDA are each relaxed again in that functional, on its own lattice, and HSE06's are single points on the r²SCAN+rVV10 structures. Energies, gaps and charges are taken on four k-points that include Γ, after a search for lower electronic states, which also tries spin in the main method, and in the others if the gap is narrow. A gap is between the last filled and the first empty level there, a defect's included. The smooth cutoff is centred at 570 eV, or 510 eV in HSE06. The cell's size and c/a are free, and it keeps its hexagonal or cubic shape. The cations are in one fixed quasi-random arrangement. Coordinations are Hoppe's effective ones, with their weighted bond lengths. PET-MAD tried each compensating vacancy or guest anion on each site in turn, separately in each stress-free phase. The layered structure is the wurtzite's own cell, relaxed with each column's mean buckling held at zero, so it needn't be a minimum. Rock salt and zinc blende have a quasi-random arrangement of their own. Two cells' levels are lined up by the mean electrostatic potential at their N atoms. There is no vibrational, surface or interface energy.", "known_errors": ["The checks against measurements give mean differences, for r²SCAN+rVV10 unless another method is named. Our marks were set beforehand. A value's is in brackets, and changes between compositions or stresses have to be within 50% of their size, with 80% going the right way.", "The lattice constant a, against AlScN and GaScN films: 0.8% off on 13 values (mark 1%); the changes are 31% off; 9 of 9 go the right way. This met our marks.", "The ratio c/a, against AlScN, AlBN, GaScN and ZnMgO films: 0.9% off on 20 values (mark 1.5%); the changes are 33% off; 12 of 12 go the right way. This met our marks.", "The HSE06 gap, against AlScN, AlBN, AlYN and ZnMgO films: 12% off on 13 values (mark 10%); the changes are 39% off; 7 of 8 go the right way. This missed our marks.", "The dopant's share past which rock salt is lower than wurtzite, against where it first appears in films: 33% off on 4 values (mark 25%). This missed our marks. It's 49% against 35 to 40% in AlScN, 37% against 58% in ZnMgO, and 19% against 30% in AlCrN.", "Other dopants weren't checked, nor the effects of vacancies or strain.", "VASP's r²SCAN+rVV10 differs by 1% on 7 energies (of 339 meV per formula unit on average).", "In undoped crystals, on 33 energies (of 350 meV per formula unit on average), the differences from the RPA are 3% for r²SCAN+rVV10, 5% for r²SCAN, 9% for PBEsol, 6% for LDA and 4% for HSE06.", "A doped cell's stress-free phases are searched twice, the second time harder. So a lower form may remain.", "Another quasi-random arrangement of the dopants changed 36 energies between phases by 5% on average, and 27 meV per formula unit at most."], "energy_over_the_wurtzite_phase_meV_per_formula_unit": {"layered hexagonal (held flat)": {"r²SCAN+rVV10": 223.3, "r²SCAN": 233.4, "PBEsol": 189.9, "LDA": 187.6, "HSE06": 222.0, "methods_agree_on_the_sign": "yes"}, "rock salt": {"r²SCAN+rVV10": 312.1, "r²SCAN": 354.3, "PBEsol": 221.7, "LDA": 208.0, "HSE06": 307.1, "methods_agree_on_the_sign": "yes"}, "zinc blende": {"r²SCAN+rVV10": 48.9, "r²SCAN": 49.3, "PBEsol": 45.9, "LDA": 46.6, "HSE06": 53.8, "methods_agree_on_the_sign": "yes"}}, "lowest_of_these": {"r²SCAN+rVV10": "wurtzite", "r²SCAN": "wurtzite", "PBEsol": "wurtzite", "LDA": "wurtzite", "HSE06": "wurtzite"}, "changes": {"from": "AlN, stress-free", "the layered hexagonal (held flat) phase's energy over the wurtzite phase's, in meV per formula unit": {"r²SCAN+rVV10": 5.9, "r²SCAN": 6.0, "PBEsol": 5.2, "LDA": 6.4, "HSE06": 6.1, "methods_agree_on_the_sign": "yes"}, "the rock salt phase's energy over the wurtzite phase's, in meV per formula unit": {"r²SCAN+rVV10": 11.2, "r²SCAN": 12.1, "PBEsol": 13.0, "LDA": 14.0, "HSE06": 16.7, "methods_agree_on_the_sign": "yes"}, "the zinc blende phase's energy over the wurtzite phase's, in meV per formula unit": {"r²SCAN+rVV10": 1.0, "r²SCAN": 1.0, "PBEsol": 1.4, "LDA": 1.5, "HSE06": 1.5, "methods_agree_on_the_sign": "too close to tell"}, "the wurtzite phase's gap, in eV": {"r²SCAN+rVV10": -1.75, "r²SCAN": -1.75, "PBEsol": -1.6, "LDA": -1.68, "HSE06": -1.67, "methods_agree_on_the_sign": "yes"}, "the wurtzite phase's last filled and first empty levels, in eV": {"HSE06": [1.46, -0.21]}}, "phases": {"wurtzite": {"search": "PET-MAD relaxed 91 starts, of which 91 kept this phase, and r²SCAN+rVV10 refined 16.", "r²SCAN+rVV10": {"a_A": 3.109, "c_A": 4.98, "c_over_a": 1.602, "mean_u": 0.3828, "least_and_most_buckling_of_a_column_A": [0.3, 0.64], "volume_per_cation_site_A3": 20.84, "by_element": {"Al": {"coordination": 4.0, "bond_A": 1.887, "bader_charge_e": 2.5}, "Ge": {"coordination": 3.9, "bond_A": 1.867, "bader_charge_e": 2.08}, "N": {"coordination": 3.9, "bond_A": 1.886, "bader_charge_e": -2.42}}}, "r²SCAN": {"a_A": 3.112, "c_A": 4.987}, "PBEsol": {"a_A": 3.118, "c_A": 4.99}, "LDA": {"a_A": 3.094, "c_A": 4.952}, "gap_eV": {"r²SCAN+rVV10": 3.14, "r²SCAN": 3.15, "PBEsol": 2.51, "LDA": 2.74, "HSE06": 3.96}, "lowest_sites_found": [{"what": "cation vacancy", "bonded_sites": ["N", "N", "N", "N"], "nearest_dopant_A": 3.1}]}, "layered hexagonal (held flat)": {"r²SCAN+rVV10": {"a_A": 3.289, "c_A": 4.161, "c_over_a": 1.265, "mean_u": 0.5, "least_and_most_buckling_of_a_column_A": [0.0, 0.0], "volume_per_cation_site_A3": 19.49, "by_element": {"Al": {"coordination": 4.6, "bond_A": 1.941, "bader_charge_e": 2.53}, "Ge": {"coordination": 4.4, "bond_A": 1.912, "bader_charge_e": 2.16}, "N": {"coordination": 4.5, "bond_A": 1.94, "bader_charge_e": -2.45}}}, "r²SCAN": {"a_A": 3.292, "c_A": 4.168}, "PBEsol": {"a_A": 3.301, "c_A": 4.169}, "LDA": {"a_A": 3.277, "c_A": 4.129}, "gap_eV": {"r²SCAN+rVV10": 3.42, "r²SCAN": 3.42, "PBEsol": 2.76, "LDA": 2.9, "HSE06": 4.22}, "last_filled_and_first_empty_levels'_shifts_from_the_wurtzite_phase_eV": {"HSE06": [-0.13, 0.13]}}, "rock salt": {"search": "PET-MAD relaxed 91 starts, of which 91 kept this phase, and r²SCAN+rVV10 refined 8.", "r²SCAN+rVV10": {"a_A": 4.043, "volume_per_cation_site_A3": 16.52, "by_element": {"Al": {"coordination": 6.0, "bond_A": 2.018, "bader_charge_e": 2.54}, "Ge": {"coordination": 5.9, "bond_A": 1.991, "bader_charge_e": 2.21}, "N": {"coordination": 5.8, "bond_A": 2.017, "bader_charge_e": -2.47}}}, "r²SCAN": {"a_A": 4.048}, "PBEsol": {"a_A": 4.054}, "LDA": {"a_A": 4.02}, "gap_eV": {"r²SCAN+rVV10": 3.84, "r²SCAN": 3.83, "PBEsol": 3.09, "LDA": 3.18, "HSE06": 4.61}, "last_filled_and_first_empty_levels'_shifts_from_the_wurtzite_phase_eV": {"HSE06": [-0.53, 0.13]}, "lowest_sites_found": [{"what": "cation vacancy", "bonded_sites": ["N", "N", "N", "N", "N", "N"], "nearest_dopant_A": 2.9}]}, "zinc blende": {"search": "PET-MAD relaxed 91 starts, of which 91 kept this phase, and r²SCAN+rVV10 refined 7.", "r²SCAN+rVV10": {"a_A": 4.371, "volume_per_cation_site_A3": 20.88, "by_element": {"Al": {"coordination": 4.0, "bond_A": 1.888, "bader_charge_e": 2.49}, "Ge": {"coordination": 3.9, "bond_A": 1.869, "bader_charge_e": 2.04}, "N": {"coordination": 3.9, "bond_A": 1.887, "bader_charge_e": -2.41}}}, "r²SCAN": {"a_A": 4.377}, "PBEsol": {"a_A": 4.383}, "LDA": {"a_A": 4.349}, "gap_eV": {"r²SCAN+rVV10": 2.19, "r²SCAN": 2.23, "PBEsol": 1.59, "LDA": 1.61, "HSE06": 2.86}, "last_filled_and_first_empty_levels'_shifts_from_the_wurtzite_phase_eV": {"HSE06": [0.14, -0.96]}, "lowest_sites_found": [{"what": "cation vacancy", "bonded_sites": ["N", "N", "N", "N"], "nearest_dopant_A": 3.1}]}}, "r²SCAN+rVV10_structure_of_the_wurtzite_phase": {"cell_A": [[9.326, 0.0, 0.0], [0.0, 10.768, 0.0], [0.0, 0.0, 9.961]], "fractional_positions": {"Al": "0.9998 0.9993 0.9999; 0.1657 0.2501 0.0012; 0.9997 0.1664 0.2507; 0.1671 0.4172 0.2521; 0.9984 0.9998 0.5009; 0.1633 0.2505 0.5013; 0.9996 0.1655 0.7513; 0.1644 0.4160 0.7507; 0.0001 0.5010 0.0009; 0.1664 0.7497 0.9999; 0.0020 0.6672 0.2535; 0.1668 0.9162 0.2480; 0.0005 0.5025 0.4988; 0.1720 0.7464 0.4993; 0.9999 0.6675 0.7492; 0.1655 0.9148 0.7500; 0.3331 0.0001 0.0008; 0.5002 0.2475 0.0015; 0.3325 0.1657 0.2492; 0.4977 0.4161 0.2514; 0.5017 0.2498 0.4974; 0.3308 0.1674 0.7516; 0.3300 0.5011 0.0016; 0.5001 0.7497 0.9836; 0.3333 0.6667 0.2545; 0.4998 0.9164 0.2508; 0.3332 0.5034 0.4956; 0.3351 0.6697 0.7484; 0.5022 0.9144 0.7500; 0.6668 0.0003 0.0008; 0.8338 0.2500 0.0012; 0.6672 0.1657 0.2520; 0.8349 0.4167 0.2529; 0.6652 0.9993 0.5000; 0.8344 0.2501 0.5008; 0.6694 0.1656 0.7512; 0.8357 0.4159 0.7505; 0.6698 0.5010 0.9997; 0.8338 0.7496 0.9981; 0.8327 0.9179 0.2508; 0.6658 0.5011 0.4962; 0.8308 0.7498 0.4996; 0.6647 0.6698 0.7493; 0.8322 0.9158 0.7493", "Ge": "0.3375 0.9974 0.4986; 0.4997 0.4177 0.7499; 0.6644 0.6682 0.2550", "N": "0.9997 0.9997 0.1909; 0.1664 0.2499 0.1915; 0.9997 0.1653 0.4414; 0.1653 0.4139 0.4423; 0.9999 0.9996 0.6911; 0.1658 0.2496 0.6919; 0.9998 0.1662 0.9417; 0.1657 0.4158 0.9407; 0.0000 0.5007 0.1918; 0.1657 0.7514 0.1891; 0.9997 0.6698 0.4424; 0.1682 0.9184 0.4412; 0.0001 0.5004 0.6906; 0.1663 0.7500 0.6908; 0.9999 0.6667 0.9403; 0.1670 0.9172 0.9397; 0.3318 0.0001 0.1898; 0.5001 0.2497 0.1914; 0.3307 0.1674 0.4424; 0.4996 0.4148 0.4409; 0.3332 0.0014 0.6892; 0.4999 0.2515 0.6913; 0.3328 0.1676 0.9406; 0.5002 0.4163 0.9392; 0.3341 0.4980 0.1894; 0.5019 0.7491 0.1845; 0.3186 0.6582 0.4345; 0.4994 0.9346 0.4337; 0.3345 0.4976 0.6912; 0.5001 0.7504 0.7230; 0.3286 0.6638 0.9419; 0.4996 0.9222 0.9427; 0.6679 0.0003 0.1903; 0.8330 0.2507 0.1916; 0.6688 0.1686 0.4424; 0.8346 0.4151 0.4425; 0.6668 0.0016 0.6910; 0.8341 0.2500 0.6920; 0.6671 0.1678 0.9410; 0.8340 0.4160 0.9409; 0.6656 0.4999 0.1900; 0.8323 0.7500 0.1896; 0.6820 0.6585 0.4337; 0.8333 0.9172 0.4407; 0.6654 0.4982 0.6904; 0.8330 0.7494 0.6906; 0.6716 0.6636 0.9419; 0.8332 0.9166 0.9402"}}, "run_times": ["one phase's search with PET-MAD, and its r²SCAN+rVV10 relaxations in our DFT code, 6 runs (95 atoms): 172 to 774 s each on 8 vCPUs (AMD EPYC).", "one route's r²SCAN+rVV10 relaxations and elastic bands in our DFT code, with starts and steps from PET-MAD (95 atoms): 406 s on 8 vCPUs (AMD EPYC).", "r²SCAN+rVV10 single points in our DFT code, with a search for lower electronic states and Bader charges (95 atoms): 222 s on 16 vCPUs (AMD EPYC).", "the phases, bands and saddle relaxed again in r²SCAN, in our DFT code, with steps from PET-MAD (95 atoms): 260 s on 8 vCPUs (AMD EPYC).", "r²SCAN single points in our DFT code, with a search for lower electronic states (95 atoms): 141 s on 16 vCPUs (Intel Xeon).", "the phases, bands and saddle relaxed again in PBEsol, in our DFT code, with steps from PET-MAD (95 atoms): 219 s on 8 vCPUs (AMD EPYC).", "PBEsol single points in our DFT code, with a search for lower electronic states (95 atoms): 106 s on 16 vCPUs (Intel Xeon).", "the phases, bands and saddle relaxed again in LDA, in our DFT code, with steps from PET-MAD (95 atoms): 188 s on 8 vCPUs (AMD EPYC).", "LDA single points in our DFT code, with a search for lower electronic states (95 atoms): 90 s on 16 vCPUs (Intel Xeon).", "HSE06 single points in our DFT code, with a search for lower electronic states (95 atoms): 1,331 s on 16 vCPUs (Intel Xeon)."]}